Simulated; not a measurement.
{"formula": "PuSe2IBr", "space_group": "P-1", "property": "band gap", "method": {"name": "HSE06, without phonons or spin–orbit coupling", "program": "dft", "known_error": "We have no test on such magnets, and in our tests on four magnetic dioxides of actinides HSE06 missed the measured gap by 0.3 eV on average."}, "notes": ["Whether the gap is direct is judged in the zone of the magnetic cell, which is twice as large as the crystal's primitive cell and folds its bands.", "Spin–orbit coupling, which is left out, splits a partly filled f shell, and may change this gap markedly.", "The remaining notes are on the crystal's structure and ground state.", "A partly filled 5f shell has several states in r²SCAN, and a calculation can end in one that is up to 0.1 eV per atom above the lowest, with another gap and another ranking of the magnetic orders.", "r²SCAN puts the filled 5f levels of plutonium too high and the empty ones too low, so the real gap may be much wider than r²SCAN's, as it was by 1.5 to 2 eV in our tests of three dioxides.", "r²SCAN+rVV10 can choose the wrong magnetic order, or give one to a crystal that really has none."], "caution": "The crystal's structure or ground state is in some doubt; see the notes after the results.", "structure": {"cell": {"a": 7.494, "b": 7.39, "c": 7.447, "alpha": 71.06, "beta": 66.1, "gamma": 61.7}, "sites": [["Pu", "2i", 0.2077, 0.1366, 0.4994], ["Se", "2i", 0.396, 0.9471, 0.824], ["Se", "2i", 0.4507, 0.2453, 0.6393], ["I", "2i", 0.1968, 0.5683, 0.229], ["Br", "2i", 0.0356, 0.8245, 0.7361]], "relaxed_in": "r²SCAN+rVV10", "starting_structure": "a calculated one from the Open Quantum Materials Database"}, "values": {"band_gap_eV": 0.91, "gap_type": "indirect, but nearly direct", "least_direct_gap_eV": 0.92, "band_gap_with_spin_orbit_eV": null}, "ground_state": {"method": "r²SCAN+rVV10", "program": "dft", "energy_above_hull_meV_per_atom": 28, "band_gap_eV": 0.51, "band_gap_with_spin_orbit_eV": 0.47, "magnetic_order": "antiferromagnetic"}, "notes_on_the_results": {"notes": ["HSE06 with spin–orbit coupling isn't set up here for magnets. The change that the coupling makes in r²SCAN+rVV10 would leave a gap of 0.87 eV, but what it does to this partly filled shell there needn't hold in HSE06.", "The remaining notes are on the crystal's structure and ground state.", "The ground state's moments on plutonium are the spins alone, without the orbital moments that spin–orbit coupling brings. The real moments on plutonium, and their order, may be quite different, or they may vanish.", "The ground state's band edges weren't searched for again with spin–orbit coupling, so its gap with that may be too wide."]}, "run_times": {"this_property": ["HSE06 single point with band energies, 2 runs (20 atoms, 18 k-points, bands at 7 k-points, spin-polarised): 49 to 66 min each on 32 vCPUs (Intel Xeon).", "PBEsol+U single point, with its SCF unconverged (20 atoms, 4 k-points, spin-polarised): 98 s on 4 vCPUs (Intel Xeon).", "PBEsol+U single point, 2 runs (20 atoms, 4 k-points, spin-polarised): 31 s to 8.9 min each on 4 vCPUs (Intel Xeon).", "PBEsol+U search for the lowest filling of the orbitals (20 atoms, 4 k-points, spin-polarised, light settings): 9.0 min on 4 vCPUs (Intel Xeon).", "Together these used 63 vCPU-hours."]}}